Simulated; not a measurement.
{"formula": "YNiAl4", "space_group": "Cmcm", "property": "orbital make-up of the electronic states", "method": {"name": "r²SCAN, with Löwdin's projections of the states", "program": "our DFT code", "known_error": "In our tests on 61 crystals, our DFT code and VASP agreed within 0.05 eV on a centre and 1 point on a share nine times in ten, but another choice of orbitals often changes a share by 10 to 60% of itself, and typically moves a centre by 0.1 eV, or by 0.3 for an early metal's d and 0.7 for a metal's p."}, "notes": ["Our DFT code projects the states on free atoms' orbitals, made orthogonal by Löwdin's method, and our own script averages over energy, so counts and shares are approximate.", "A shell's centre is the mean energy of the middle 80% of its filled states, over all its element's atoms, and its marks are the means around their 10% and 90% points. Its count includes its share of the bonds, so a formally empty shell has one too.", "Energies are from the Fermi level, and states are counted down to −12 eV, or −17 for Y 4d and Al 3p. A shell may have gaps between its marks, so its centre is a mean and needn't be a level. Weight in a distant band can pull a mark far out, and the centre too.", "Densities of states are of both spins, and are converged to about 5%, except beside narrow peaks and in dips. Those at the Fermi level are averaged over about 0.1 eV, so beside a steep edge they take in its tail.", "The rest of the states lies in shells that aren't named, such as most elements' outer s, or in no orbital, as between the atoms. Most metals' empty p shells aren't projected on, so their neighbours' counts and shares take in part of that weight.", "The d shell of Y is wide enough to take in part of the neighbours' states, so its weight in the filled states and at the Fermi level can be too high."], "structure": {"cell": {"a": 4.041, "b": 15.358, "c": 6.591}, "sites": [["Y", "4c", 0, 0.3827, 0.25], ["Ni", "4c", 0, 0.7267, 0.25], ["Al", "4a", 0, 0, 0], ["Al", "4c", 0, 0.5775, 0.25], ["Al", "8f", 0, 0.1896, 0.0534]], "relaxed_in": "r²SCAN", "starting_structure": "a calculated one from the Materials Project"}, "values": {"filled_shells": {"Y 4d": {"electrons_per_atom": 2.4, "centre_eV": -2.51, "lower_mark_eV": -6.0, "upper_mark_eV": -0.5}, "Ni 3d": {"electrons_per_atom": 8.9, "centre_eV": -2.61, "lower_mark_eV": -3.8, "upper_mark_eV": -1.5}, "Al 3p": {"electrons_per_atom": 2.2, "centre_eV": -3.52, "lower_mark_eV": -7.5, "upper_mark_eV": -0.9}}, "states_at_the_fermi_level_per_eV_per_atom": 0.32, "mean_states_per_eV_per_atom_in_ranges_from_the_fermi_level": {"−1.5 to 0 eV": 0.42, "−0.3 to 0 eV": 0.33, "0 to 0.3 eV": 0.26, "0 to 1.5 eV": 0.34}, "shares_at_the_fermi_level_percent": {"Al 3p": 45, "Y 4d": 27, "Ni 3d": 14, "the rest": 14}, "states_at_the_fermi_level_per_eV_per_atom_of_its_element": {"Y 4d": 0.52, "Ni 3d": 0.27, "Al 3p": 0.22}}, "ground_state": {"method": "r²SCAN", "program": "our DFT code", "energy_above_hull_meV_per_atom": 0, "magnetic_order": "none"}, "notes_on_the_results": {"notes": ["Within 1.5 eV of the Fermi level the density of states, per eV and atom and averaged over about 0.1 eV, is highest (0.79) at the lower end of that range. Within 1.5 eV of the Fermi level it is lowest (0.23) at +0.25 eV."]}, "run_times": {"this_property": ["Our DFT code, r²SCAN single point with density of states (12 atoms, 486 k-points, 2,890-point k-mesh for the density of states): 19 s on 16 vCPUs (AMD EPYC)."]}}